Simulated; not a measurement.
{"formula": "(H3O)2UF6", "space_group": "C2/m", "property": "Bader charges", "method": {"name": "r²SCAN+rVV10, with Bader's analysis of the density", "program": "our DFT code", "known_error": "In our tests on over 100 crystals, our DFT code's and VASP's mean charges of an element differed by 0.01 e in the median, and by about 0.3 e at most, in perchlorates, where our DFT code's match a calculation with all the electrons."}, "notes": ["A Bader charge is not an oxidation state: in a salt it's usually smaller, and in an alloy it also counts how the atoms share the space.", "Our own script averages the atoms' charges, and gives any maximum of the density on a bond between two like atoms of a non-metal or metalloid to those atoms.", "The values leave out spin–orbit coupling.", "The remaining notes are on the crystal's structure and ground state.", "A partly filled 5f shell has several states in r²SCAN, and a calculation can end in one that is up to 0.1 eV per atom above the lowest, with another gap and another ranking of the magnetic orders. An order of the 5f electrons can distort a crystal far more here than it really does: in our tests it strained a cubic one by 3.5%.", "The ground state's moments on uranium are the spins alone, without the orbital moments that spin–orbit coupling brings. The real moments on uranium, and their order, may be quite different, or they may vanish.", "r²SCAN puts the filled 5f levels of uranium too high and the empty ones too low, so the real gap may be much wider than r²SCAN's, as it was by 1.5 to 2 eV in our tests of three dioxides.", "With spin–orbit coupling a gap in r²SCAN+rVV10 is usually too narrow, so it needn't be nearer the real one than the gap without.", "r²SCAN+rVV10 can choose the wrong magnetic order, or give one to a crystal that really has none."], "caution": "The crystal's structure or ground state is in some doubt; see the notes after the results.", "values": {"mean_charges_e": {"U": 2.84, "O": -1.27, "H": 0.7, "F": -0.74}, "mean_basin_volumes_Å3": {"U": 17.7, "O": 18.3, "H": 1.2, "F": 17.4}}, "structure": {"cell": {"a": 11.178, "b": 6.639, "c": 4.736, "beta": 106.59}, "sites": [["U", "2a", 0, 0, 0], ["O", "4i", 0.3681, 0, 0.3134], ["H", "4i", 0.2894, 0, 0.1402], ["H", "8j", 0.1253, 0.3779, 0.5549], ["F", "4i", 0.1783, 0, 0.8907], ["F", "8j", 0.094, 0.2234, 0.3231]], "relaxed_in": "r²SCAN+rVV10", "starting_structure": "a calculated one, made by putting other elements into a structure from the Materials Project or the Crystallography Open Database and relaxing it with the learned potential PET-OMat"}, "ground_state": {"method": "r²SCAN+rVV10", "program": "our DFT code", "energy_above_hull_meV_per_atom": 60, "magnetic_order": "ferromagnetic", "kind_of_order_is_decided_in_this_method": false}, "notes_on_the_results": {"notes": ["The remaining notes are on the crystal's structure and ground state.", "The crystal's relaxation began in space group P-3m1 with 15 atoms in the primitive cell, and didn't keep that symmetry.", "The magnetic order is undecided, since the lowest states are too close to rank with confidence."]}, "run_times": {"this_property": ["Our DFT code, r²SCAN+rVV10 single point with Bader charges (15 atoms, 252 k-points, spin-polarised): 67 s on 16 vCPUs (Intel Xeon)."]}}